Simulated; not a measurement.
{"formula": "ScCo6Ge6", "space_group": "P-62m", "property": "electron–phonon coupling and superconductivity", "method": {"name": "An attempt at harmonic phonons and their coupling to the electrons by linear response in r²SCAN, without spin–orbit coupling, and then at the isotropic Eliashberg equations, with an assumed μ* of 0.13, the conventional value (arXiv:cond-mat/9604124), which we take at the phonons' root mean square energy", "program": "dft", "known_error": "In our tests on 39 superconductors it gave 0.3 to 5.5 times the measured transition temperature, and typically 1.3 times, on 20 its λ was typically 1.5 times the value inferred from experiment, and a few metals that hardly superconduct, or don't, got transitions of up to 12 K."}, "notes": ["The DFT code relaxed the crystal again in r²SCAN, where its volume is the same. Linear response gave its harmonic phonons and their coupling to the electrons, on a mesh that stands for a supercell 15 Å wide. The electrons' smearing of 0.4 eV, with which the phonons were calculated, can hide a weak charge-density wave. For the sums over the Fermi surface, the phonons and their coupling were interpolated onto a much denser mesh.", "With an eighth of the points on the mesh for the Fermi surface, λ comes out within 1%. The full mesh's density of states is within 3% of the converged one. The phonons' own mesh wasn't refined. At q = (0.5, 0, 0) and q = (0.5, 0, 0.5) in the reciprocal axes of the cell that is given, where a distortion would double the primitive cell, the phonons are merely interpolated, so an instability there could be missed.", "The remaining notes are on the crystal's structure and ground state.", "r²SCAN puts the magnetic metals Cr, Fe and Co too low in energy beside many of their compounds, so one that has been made can seem unstable, most of all where that element is among its competing phases."], "caution": "Some of these results are doubtful; see the notes after them.", "structure": {"cell": {"a": 5.004, "c": 7.693}, "sites": [["Sc", "1a", 0, 0, 0], ["Co", "6i", 0.4746, 0, 0.2495], ["Ge", "2c", "1/3", "2/3", 0], ["Ge", "2d", "1/3", "2/3", 0.5], ["Ge", "2e", 0, 0, 0.3407]], "relaxed_in": "r²SCAN", "starting_structure": "a calculated one from the Materials Project"}, "values": {"electron_phonon_coupling_lambda": null, "superconducting_temperature_K": null}, "ground_state": {"method": "r²SCAN", "program": "dft", "energy_above_hull_meV_per_atom": 31, "magnetic_order": "antiferromagnetic"}, "notes_on_the_results": {"notes": ["No value is given. The ground state has moments, which a run in PBEsol didn't keep, and this calculation is of the crystal without them.", "The run's numbers follow all the same. They may be far off.", "Coupling: λ = 0.20, with 0.31 states per eV per atom at r²SCAN's Fermi level. The phonons that couple have a logarithmic mean of 18.9 meV and a root mean square of 21.9 meV, so λ⟨ω²⟩ = 94 meV². That product goes inversely as the mass of the atoms that move, so it weighs light atoms most, and compares the strength of scattering only between crystals of like masses. The highest phonon is 45.3 meV.", "Phonons under 17.8 meV give half of λ. By wavevector, the 44% of the zone that couples most strongly gives half. The three lowest of the 39 branches give 11%. By the atoms that move, Sc gives 0.01, Co gives 0.09 and Ge gives 0.09.", "Transition: the isotropic Eliashberg equations give none down to 0.1 K with an assumed repulsion of μ* = 0.13, or even 0.10.", "The coupling makes the electrons 1 + λ = 1.20 times as heavy, and with that their heat capacity over the temperature is γ = 11.43 mJ/(mol K²) per formula unit. The bands alone give a plasma energy of E = 3.5 eV and a Fermi speed of v = 0.44 × 10⁶ m/s, in the mean over directions. With no isotropic transition, no gap, penetration depth or coherence length is given.", "The remaining notes are on the crystal's structure and ground state.", "The crystal's relaxation began in space group P6/mmm with 13 atoms in the primitive cell, and didn't keep that symmetry.", "DFT often gives a metal weak moments that the real one lacks, so this one's may not be real."]}, "run_times": {"this_property": ["r²SCAN single point (13 atoms, 75 k-points): 9 s on 4 vCPUs (Intel Xeon).", "r²SCAN relaxation, 2 runs (13 atoms): 7 s (320 k-points, 5 steps) and 23 s (700 k-points, 3 steps) on 16 vCPUs.", "r²SCAN DFPT electron–phonon coupling with its ground state, Boltzmann resistivity and Eliashberg equations (13 atoms, 144 k-points, 18-point q-mesh, 3,888-point fine k- and q-mesh): 16 min on 60 vCPUs (Intel Xeon).", "Together these used 16 vCPU-hours."]}}